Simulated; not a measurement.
{"formula": "Mg2NbPt3Sb3", "space_group": "Cc", "property": "band gap", "method": {"name": "HSE06, without phonons or spin–orbit coupling, but for the values that name the coupling", "program": "dft", "known_error": "In our tests on nine compounds of Pd, Pt or Ir without moments, none an oxide, fluoride or chloride, HSE06 missed the measured gap by 0.3 eV on average, either way."}, "notes": ["The change that spin–orbit coupling makes to the gap is from HSE06 made self-consistent with it."], "caution": "The crystal's structure or ground state is in some doubt; see the notes after the results.", "values": {"band_gap_eV": 0.76, "gap_type": "direct", "valence_top_at": "Γ", "conduction_bottom_at": "Γ", "least_direct_gap_eV": 0.76, "band_gap_with_spin_orbit_eV": 0.64, "least_direct_gap_with_spin_orbit_eV": 0.64}, "structure": {"cell": {"a": 7.697, "b": 13.323, "c": 7.701, "beta": 109.51}, "sites": [["Mg", "4a", 0, 0.0833, 0], ["Mg", "4a", 0.0049, 0.2515, 0.5005], ["Nb", "4a", 0.0047, 0.417, 0.0015], ["Pt", "4a", 0.3651, 0.416, 0.1221], ["Pt", "4a", 0.3837, 0.2425, 0.6231], ["Pt", "4a", 0.3882, 0.0755, 0.1353], ["Sb", "4a", 0.243, 0.0849, 0.7547], ["Sb", "4a", 0.2557, 0.2465, 0.25], ["Sb", "4a", 0.2617, 0.412, 0.7486]], "relaxed_in": "r²SCAN", "starting_structure": "a calculated one from the Open Quantum Materials Database"}, "ground_state": {"method": "r²SCAN", "program": "dft", "energy_above_hull_meV_per_atom": 0, "band_gap_eV": 0.51, "band_gap_with_spin_orbit_eV": 0.39, "magnetic_order": "none"}, "notes_on_the_results": {"notes": ["The coupling changes the ground state's gap by at most a third, and on average narrows its direct gaps by under a third of the least one, so the bands are taken not to be inverted by it.", "The remaining notes are on the crystal's structure and ground state.", "The ground state's band edges weren't searched for again with spin–orbit coupling, so its gap with that may be too wide."]}, "run_times": {"this_property": ["HSE06 single point with band energies, 3 runs (18 atoms): from 62 s (3×3×3 k-mesh, bands at 6 k-points) to 2.2 min (36 k-points, bands at 4 k-points) on 16 vCPUs (Intel Xeon), summing to 4.6 min.", "HSE06+SOC single point (18 atoms, 3×3×3 k-mesh): 4.1 min on 32 vCPUs (Intel Xeon).", "Together these used 3.4 vCPU-hours."]}}